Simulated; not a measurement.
{"formula": "CaAs", "space_group": "P-62m", "property": "point defect", "of": {"defect": "Ge on As's site", "site": ["As", "4h", "1/3", "2/3", 0.2171]}, "method": {"name": "r²SCAN+rVV10 supercell at one k-point, searched from several starting structures in PBEsol, corrected for its size, and set against HSE06's band edges", "program": "VASP 6.6.1, with our DFT code for the band edges and the permittivity, and pydefect 0.10.1 for the correction", "known_error": "Twenty-four acceptors' levels were 0.26 eV from measured ones on average, and mostly too deep; formation energies were 0.5 eV off for Schottky and Frenkel pairs, nearly all in halides, and a like calculation of neutral oxygen vacancies was 0.8 eV off; those tests had no host whose gap r²SCAN closes."}, "caution": "Some of these results are doubtful; see the notes after them.", "values": {"host_band_gap_eV": 0.39, "stable_charges": [1, 0], "further_charges_may_be_stable": true, "transition_levels": [{"charges": "+1/0", "above_valence_band_eV": 0.05, "below_conduction_band_eV": 0.33}], "formation_energy_with_fermi_level_at_valence_band_top_eV": {"+2": 1.72, "+1": 1.23, "0": 1.29, "-1": 1.68}, "formation_energy_with_fermi_level_in_mid_gap_eV": 1.29, "growth_for_these_energies": {"favours_the_defect": "most", "chemical_potentials_from_elements_at_0_K_eV": {"Ge": -0.07, "As": -0.63}, "in_equilibrium_with": ["solid Ca₅As₄ (structure by analogy)", "solid Ca₄GeAs₄ (structure by analogy)"]}, "unpaired_electrons": {"+1": 2, "0": 1}}, "structure": {"cell": {"a": 7.831, "c": 5.884}, "sites": [["Ca", "3f", 0.3156, 0, 0], ["Ca", "3g", 0.6496, 0, 0.5], ["As", "2e", 0, 0, 0.2879], ["As", "4h", "1/3", "2/3", 0.2171]], "relaxed_in": "r²SCAN+rVV10", "starting_structure": "a measured one from the Crystallography Open Database"}, "ground_state": {"method": "r²SCAN+rVV10", "program": "our DFT code", "energy_above_hull_meV_per_atom": 0, "magnetic_order": "none"}, "notes_on_the_results": {"notes": ["Charges from +3 to −1 were calculated, in a supercell of 48 atoms whose images lie 9.8 Å apart. There, at one mean-value k-point, away from Γ, VASP relaxed 15 defect structures with PBEsol, and then, with r²SCAN+rVV10, the best at each charge that the defect held. A relaxation stops, often at its first step in the second functional, once it is predicted to gain under 4 meV more in the first or 8 meV in the second, and that gain is counted. One that runs out of steps may have up to 50 meV left. The size correction (after Kumagai and Oba) uses a static permittivity of 9.9 to 18.8 by axis. That permittivity may not be converged. Of two sites it is on the one that is lowest at a charge of −1, by 0.00 eV in PBEsol. Its other charges were started only there, and on another site its levels may differ.", "Aligned by the mean electrostatic potential, HSE06's valence-band top lies 0.15 eV below r²SCAN+rVV10's, and its conduction-band bottom 0.18 eV above r²SCAN+rVV10's, whose gap is 0.06 eV with the supercell's settings. Unless it is said below, a deep level stays put while those edges move, so its depth changes by that edge's shift.", "No negative state was found to be stable in the gap (though the crossing (0/−1) lies only 0.01 eV inside the conduction band).", "At a charge of 0, with one unpaired electron and 37% of the atoms' spin on one Ge, it has 1 As at 2.48 Å and 6 Ca at 2.98 to 3.06 Å, where As had 1 As at 2.56 Å and 6 Ca at 2.97 to 3.04 Å. At a charge of +1, with two unpaired electrons and 35% of the atoms' spin on one Ge, it has 1 As at 2.40 Å and 6 Ca at 3.04 to 3.13 Å, where As had 1 As at 2.56 Å and 6 Ca at 2.97 to 3.04 Å.", "These numbers aren't settled, and are only for information. With the Fermi level at the valence-band top, the formation energy came out at 2.58 eV at a charge of +3.", "At a charge of +2, where it isn't stable, the last carriers may be the band's own, which only so small a cell holds near the defect. The level (+1/0) lies inside r²SCAN's own valence band, and would leave the gap if it moved with that edge to HSE06's. The level (+1/0) lies so near the valence-band top that the charge +1 may not be stable. By a count of its electrons this Ge is a single acceptor, with a closed shell at a charge of −1. That misses being stable by no more than this method can err, so it may well be stable. Each charge's spin was chosen at a k-point that splits degenerate levels, and in PBEsol unless another came close there, so a higher one may be the true one. Only the nearest neighbours are listed, so longer bonds may be left out.", "The remaining notes are on the crystal's structure and ground state.", "Learned potentials relaxed some other structures of this formula and put them higher, and DFT didn't calculate them, so one may still be lower.", "In r²SCAN+rVV10, a gap as narrow as this crystal's is often half the real one, or less."]}, "run_times": {"this_property": ["Our DFT code, r²SCAN single point, 2 runs (12 atoms): 14 s (36 k-points) and 25 s (441 k-points) on 4 vCPUs (AMD EPYC).", "Our DFT code, r²SCAN single point with band energies (12 atoms, 96 k-points, bands at 65 k-points): 18 s on 16 vCPUs (AMD EPYC).", "Our DFT code, r²SCAN single point with band energies, 2 runs (12 atoms, 96 k-points): 14 s (bands at 6 k-points) and 22 s (bands at 12 k-points) on 4 vCPUs (AMD EPYC).", "Our DFT code, HSE06 single point with band energies (12 atoms, 80 k-points, bands at 2 k-points): 1.9 min on 16 vCPUs (Intel Xeon).", "Our DFT code, r²SCAN single point with band energies (12 atoms, 80 k-points, bands at 4 k-points): 22 s on 4 vCPUs (Intel Xeon).", "Our DFT code, r²SCAN DFPT Γ-point phonons, permittivity and Born charges with their ground state (12 atoms, 96 k-points, 1,400-point k-mesh for the density and further k-points of its own for the field's response): 6.0 min on 16 vCPUs (Intel Xeon).", "pydefect, finite-size charge corrections, 17 runs: 2 to 3 s each on 4 vCPUs (AMD EPYC), summing to 35 s.", "Its runs, timed or not, include those on the perfect crystal, and any on an element, but not those behind its hull of competing phases."]}}